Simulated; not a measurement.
{"formula": "ScPuF6", "space_group": "Fm-3m", "property": "relaxed structure and formation energy", "method": {"name": "r²SCAN", "program": "dft", "known_error": "On compounds of Pa to Cm in our tests, with or without rVV10, it missed over 50 measured formation enthalpies by 0.07 to 0.08 eV per atom and 147 volumes by 2.2% on average."}, "notes": ["A learned potential took the relaxation's first steps, and DFT finished it. No distortion of lower symmetry was looked for, except any that an order of spins or orbitals brings, so the crystal may be unstable against one.", "The values with spin–orbit coupling rest on a further run, with no atom moved and the spins started along c. All the others leave it out. With Pa to Cm we haven't tested the coupling's effect on the formation energy against measurement, and it can differ much between functionals and between programs.", "The hull is built from a list of measured and predicted phases of these elements, in the same method. Most of those were relaxed by a learned potential and then loosely by DFT, which in a few left the potential's cell as it was.", "In our tests the cohesive energies of 22 transition metals missed by 0.4 eV per atom on average, and a compound carries its elements' errors in proportion.", "In our tests the cohesive energies of Th to Cm missed by up to 1 eV per atom.", "The density takes Pu's mass number as 244.", "Our list of phases has no other structure of this formula, so none was compared.", "A partly filled 5f shell has several states in r²SCAN, and a calculation can end in one that is up to 0.1 eV per atom above the lowest, with another gap and another ranking of the magnetic orders.", "The moments on plutonium are the spins alone, without the orbital moment, which opposes the spin and is usually as large or larger. The real moments on plutonium, and their order, may be quite different, or they may vanish. With five 5f electrons plutonium's real moment is about 1 μB at most, and with six it is zero, so a larger spin here doesn't mean a larger real moment.", "Plutonium has no stable isotope, so this crystal is radioactive.", "With spin–orbit coupling a gap in r²SCAN is usually too narrow, so it needn't be nearer the real one than the gap without.", "r²SCAN can choose the wrong magnetic order, or give one to a crystal that really has none."], "caution": "Some of these results are doubtful; see the notes after them.", "values": {"formation_energy_eV_per_atom": -4.127, "energy_above_hull_meV_per_atom": 98, "cohesive_energy_eV_per_atom": 5.69, "band_gap_eV": 1.31, "gap_is_direct": true, "least_direct_gap_eV": 1.31, "density_g_per_cm3": 4.17, "volume_Å3_per_atom": 20.04, "magnetic_order": "ferromagnetic", "kind_of_order_is_decided_in_this_method": false, "net_moment_μB_per_formula_unit": 5.0, "formation_energy_with_spin_orbit_eV_per_atom": -4.109, "band_gap_with_spin_orbit_eV": 1.05, "dimensions_of_bonding": 3, "is_polar": false, "nearest_neighbours_Å": {"Sc–F": 2.02, "Pu–F": 2.29}, "neighbours": {"Sc": "6 F at 2.02 Å [ScF₆ octahedron]", "Pu": "6 F at 2.29 Å [PuF₆ octahedron]", "F": "1 Sc at 2.02 Å and 1 Pu at 2.29 Å"}, "lowest_mixture_of_other_formulas": [{"formula": "PuF3", "space_group": "P6_3cm", "share_of_atoms": 0.5, "formation_energy_eV_per_atom": -4.194, "structure_is_by_analogy": true}, {"formula": "ScF3", "space_group": "Pm-3m", "share_of_atoms": 0.5, "formation_energy_eV_per_atom": -4.256, "structure_is_from": "the Materials Project"}], "energy_above_that_mixture_meV_per_atom": 98}, "structure": {"cell": {"a": 8.624}, "sites": [["Sc", "4a", 0, 0, 0], ["Pu", "4b", 0.5, 0.5, 0.5], ["F", "24e", 0.234, 0, 0]], "relaxed_in": "r²SCAN", "before_relaxation": {"source": "a calculated one from the Alexandria database", "space_group": "Fm-3m", "cell": {"a": 8.662}, "sites": [["Sc", "4a", 0, 0, 0], ["Pu", "4b", 0.5, 0.5, 0.5], ["F", "24e", 0.2353, 0, 0]]}}, "notes_on_the_results": {"notes": ["The lowest orders that were compared lie within 1 meV per magnetic atom of each other, so in this method the crystal would order only below about 10 K, if at all, unless other pairs of spins couple more strongly.", "Through its 6 F, Sc shares corners with 6 Pu. Through its 6 F, Pu shares corners with 6 Sc.", "The formation energy is relative to hcp Sc (ferromagnetic in r²SCAN, unlike the real metal; the moments lower that metal by about 40 meV per Sc atom), distorted δ-Pu (not its usual form, antiferromagnetic in r²SCAN, unlike the real metal) and F₂ molecules.", "The magnetic order is undecided, since the lowest states are too close to rank with confidence.", "A distortion to a lower symmetry strains the crystal by up to 0.5% and shifts atoms by up to 0.02 Å, which is averaged out in the structure that is given. Before that averaging, Pu has 6 F (4 at 2.28 and 2 at 2.32 Å).", "The band gap is direct, at L. Both edges of the gap belong to the majority spin. The valence bands are as high at W, to within 0.01 eV. r²SCAN puts the filled 5f levels of plutonium too high and the empty ones too low, so the real gap may be much wider than r²SCAN's, as it was by 1.5 to 2 eV in our tests of three dioxides.", "A run with spin–orbit coupling can settle in several states, so it was started both afresh and from the saved density of a run without the coupling. The start from the density gives the values with the coupling, since it ended 20 meV per Pu atom below the fresh start, which had a gap of 1.06 eV. These starts can't rule out a still lower state. Each run that read the density was on the DFT code, and its time includes a repeat of the run that saved it."]}, "run_times": {"relaxation_and_ground_state": ["The learned potential PET-OMat, first guess at the structure, which DFT may not use (8 atoms): 7 s on 4 vCPUs (AMD EPYC).", "r²SCAN single point, 16 runs (spin-polarised): from 5 s (8 atoms, 5×5×5 k-mesh, light settings) to 8.1 min (16 atoms, 108 k-points, light settings) on 4 vCPUs, summing to 18 min.", "r²SCAN single point, 2 runs (16 atoms, spin-polarised): 14 s (64 k-points, light settings) and 66 s (256 k-points) on 16 vCPUs (Intel Xeon).", "r²SCAN relaxation, 2 runs (8 atoms, spin-polarised): 49 s (6×6×6 k-mesh, 4 steps) and 82 s (75 k-points, 9 steps) on 4 vCPUs (Intel Xeon).", "r²SCAN relaxation, 2 runs (16 atoms, spin-polarised): 52 s (108 k-points, 2 steps) and 1.9 min (64 k-points, 5 steps) on 16 vCPUs (Intel Xeon).", "r²SCAN single point with band energies, 3 runs (8 atoms, spin-polarised): from 20 s (75 k-points, bands at 14 k-points) to 45 s (6×6×6 k-mesh, bands at 60 k-points) on 4 vCPUs (Intel Xeon), summing to 1.7 min.", "r²SCAN+SOC single point with band energies, 3 runs (8 atoms, 75 k-points): from 92 s (bands at 14 k-points) to 3.8 min (with a search for the band edges over many further k-points) on 4 vCPUs (Intel Xeon), summing to 7.3 min.", "r²SCAN+SOC single point with band energies (8 atoms, 75 k-points, with a search for the band edges over many further k-points): 2.1 min on 16 vCPUs (Intel Xeon).", "Together these used 3.6 vCPU-hours."]}}